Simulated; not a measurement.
{"formula": "Cu2ZnSiTe3S", "space_group": "Cm", "property": "point defect", "of": {"defect": "Mn on Zn's site"}, "method": {"name": "r²SCAN supercell at one k-point, searched from several starting structures in PBEsol, corrected for its size, and set against HSE06's band edges", "program": "VASP 6.6.1, with our DFT code for the band edges and the permittivity, and pydefect 0.10.1 for the correction", "known_error": "Twenty-nine levels of Ti to Cu, nearly all in tetrahedral semiconductors, were 0.2 eV from measured ones on average, but both in gaps of over 3.5 eV were 0.8 too high; formation energies were 0.5 eV off for Schottky and Frenkel pairs, nearly all in halides, and a like calculation of neutral oxygen vacancies was 0.8 eV off."}, "notes": ["Charges from +3 to −3 were calculated, in a supercell of 48 atoms whose images lie 10.8 Å apart. There, at one mean-value k-point, away from Γ, VASP relaxed 39 defect structures with PBEsol, and then, with r²SCAN, the best at each charge that the defect held. A relaxation stops, often at its first step in the second functional, once it is predicted to gain under 4 meV more in the first or 8 meV in the second, and that gain is counted. One that runs out of steps may have up to 50 meV left. The size correction (after Kumagai and Oba) uses a static permittivity of 11.8 to 12.3 by axis.", "Where Mn has a partly filled d or f shell, its levels are less sure, since r²SCAN misplaces such a shell.", "Only the nearest neighbours are listed, so longer bonds may be left out.", "The remaining notes are on the crystal's structure and ground state.", "r²SCAN puts Cu's and Ag's filled d levels too high, so such a compound's gap is typically 0.6 to 1.1 eV too narrow, and can close."], "caution": "Some of these results are doubtful; see the notes after them.", "structure": {"cell": {"a": 8.15, "b": 8.236, "c": 7.008, "beta": 124.71}, "sites": [["Cu", "4b", 0, 0.2234, 0], ["Zn", "2a", 0.4683, 0, 0.4627], ["Si", "2a", 0.0046, 0, 0.4626], ["Te", "2a", 0.6222, 0, 0.2084], ["Te", "4b", 0.12, 0.2422, 0.7334], ["S", "2a", 0.1074, 0, 0.2331]], "relaxed_in": "r²SCAN", "starting_structure": "a calculated one from the Open Quantum Materials Database"}, "values": {"host_band_gap_eV": 1.11, "stable_charges": [0], "transition_levels": [], "formation_energy_with_fermi_level_at_valence_band_top_eV": {"0": 0.15, "-1": 1.72}, "formation_energy_with_fermi_level_in_mid_gap_eV": 0.15, "growth_for_these_energies": {"favours_the_defect": "most", "chemical_potentials_from_elements_at_0_K_eV": {"Mn": -1.23, "Zn": -0.95}, "in_equilibrium_with": ["the phases into which the crystal would decompose, in its place", "solid Cu₂ZnSiS₄ from the Materials Project", "solid Cu₂MnSiS₄ from the Materials Project"]}, "unpaired_electrons": {"0": 5}}, "ground_state": {"method": "r²SCAN", "program": "our DFT code", "energy_above_hull_meV_per_atom": 48, "magnetic_order": "none"}, "notes_on_the_results": {"notes": ["Aligned by the mean electrostatic potential, HSE06's valence-band top lies 0.45 eV below r²SCAN's, and its conduction-band bottom 0.09 eV above r²SCAN's, whose gap is 0.56 eV with the supercell's settings. These values leave out spin–orbit coupling, which narrows the ground state's gap by 0.06 eV. Unless it is said below, a deep level stays put while those edges move, so its depth changes by that edge's shift.", "The defect is neutral at every Fermi level, with no level in the gap. No negative state was found to be stable in the gap (though the crossing (0/−1) lies only 0.46 eV inside the conduction band).", "At a charge of 0, with five unpaired electrons and 96% of the atoms' spin on one Mn, it has 1 S at 2.43 Å and 3 Te at 2.76 Å, where Zn had 1 S at 2.42 Å and 3 Te at 2.64 to 2.70 Å.", "These energies put the crystal 48 meV per atom above its competing phases of other formulas, so it is taken as level with them, which narrows the chemical potentials' range or fixes them.", "These numbers aren't settled, and are only for information. With the Fermi level at the valence-band top, the formation energy came out at 2.88 eV at a charge of +3.", "With the Fermi level at the valence-band top, the formation energy is 2.77 eV at a charge of +2, 3.74 eV at −2 and 5.72 eV at −3. By these runs those charges are never stable, and in a larger cell the defect may not keep them.", "Elemental Mn is taken as antiferromagnetic, body-centred cubic δ-Mn. That came out below α-Mn, the real form at room temperature, in the collinear magnetic orders that we calculated."]}, "run_times": {"this_property": ["Our DFT code, r²SCAN single point (8 atoms, 60 k-points): 8 s on 4 vCPUs (Intel Xeon 6975P-C).", "Our DFT code, HSE06 single point with band energies (8 atoms, 75 k-points, bands at 3 k-points): 1.8 min on 16 vCPUs (AMD EPYC).", "Our DFT code, r²SCAN single point with band energies (8 atoms, 100 k-points, bands at 4 k-points): 17 s on 4 vCPUs (Intel Xeon Platinum 8488C).", "Our DFT code, r²SCAN DFPT Γ-point phonons, permittivity and Born charges with their ground state (8 atoms, 200 k-points, further k-points of its own for the field's response): 2.2 min on 16 vCPUs (AMD EPYC).", "pydefect, finite-size charge corrections, 44 runs: 2 to 3 s each on 4 vCPUs, summing to 1.7 min.", "Its runs, timed or not, include those on the perfect crystal, and any on an element, but not those behind its hull of competing phases."]}}